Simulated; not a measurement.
{"material": "Mg on CdTe(001)", "family": "semiconductors under one contact", "design": {"semiconductor": "CdTe", "face": "(001)", "contact": "Mg"}, "name": "Mg on CdTe(001)", "semiconductor": "CdTe", "semiconductor_face": "(001)", "contact": "Mg", "contact_structure": "hcp", "contact_space_group": "P6_3/mmc", "spin": "none, so any magnetic order is left out", "terminating_element": null, "segregated_element": null, "method": "Periodic cells of alternating semiconductor and contact, each with two interfaces and its own orientation of the contact, which takes the strain. The learned potential PET-MAD chose each cell's endings and arrangement. Our DFT code then relaxed all but the semiconductor's middle in r²SCAN (PAW, 480 eV). A barrier joins r²SCAN's Fermi level to the bulk's HSE06 band edges through the electrostatic potential in that middle, with spin–orbit coupling in the valence edge. It and the interface energy are means of the cell's two interfaces. The interface energy is against the bulk semiconductor and the strained contact, whose strain energy is the learned potential's, at the chemical potentials given, which are in the middle of any range that is left free, and against the pure element for any added atoms. That with no reservoir has each cell at the potentials that favour it least, of those that the two crystals allow. A relaxation has settled once its forces are under 0.12 eV/Å and the next step promises under 0.03 eV, or once they are under 0.35 eV/Å and two steps have gained under 0.03 eV.", "check_against_measurements": {"summary": "The calculated electron barriers were compared with 84 published values, for cleanly laid metals and a few silicides on 16 semiconductors, and their difference between two semiconductors under one contact was 0.42 eV off (root mean square), or 0.38 eV without two partly finished cases. Diamond, SiC, GaN and ZnO were then set aside, as their barriers had been 0.6 to 1.2 eV off in separate checks of changing the contact, and on the other eleven it was 0.30 eV off, against 0.58 eV for predicting none, with barriers that were 0.16 eV too low on average, and nearly 0.4 eV on ZnS, ZnTe and CdTe. The difference between two contacts on one III–V crystal was worse than predicting none, and so was that between two nitrides or other such compounds on Si or Ge. On Ge, counting a later comparison, six of the seven contacts that were calculated under 0.35 eV measure 0.49 to 0.60. The ordered alloys, InAs, GaSb, AlSb, AlP, BP, BAs, BeTe, CdSe, the polar faces of CdS, compound contacts on any of these but Si and Ge, hole barriers, interface energies and the effect of changing the face are unchecked.", "properties": {"electron barrier": {"bar": "missed, with an error in a change of 0.42 eV, against a bar of 0.40 and 1.50 for predicting no change, once two partly finished cases are counted", "least_change_taken_as_resolved": "0.45 eV"}}, "failed": {"a barrier's change between two contacts on one III–V crystal": "an error in a change of 0.22 eV, against a bar of 0.40 and 0.17 for predicting no change", "a barrier's change between two nitrides or other such compounds on Si or Ge": "an error in a change of 0.36 eV, against a bar of 0.40 and 0.26 for predicting no change"}}, "notes": ["every interface is clean and at 0 K; the search lets the outer 3 to 4 Å of each crystal mix, which for a reactive metal can take up most or all of the contact, as that may be only 11 Å thick", "the search is short and can miss the lowest arrangement, and the barriers have no image lowering or band bending", "the k-mesh is shifted to leave out the zone's centre, so states at a band's very edge aren't sampled; a negative barrier means that the Fermi level lies in the band, and its size is rough", "VASP supplied the band edges' small steps from the k-mesh to the true extrema, and the spin–orbit shift"], "caution": "Some of these results are doubtful; see the notes after them.", "electron_barrier_eV": -0.24, "hole_barrier_eV": 1.49, "hse06_band_gap_eV": 1.24, "interface_energy_J_per_m2": -0.73, "interface_energy_with_no_reservoir_J_per_m2": -0.23, "values_are": "means over the cells", "cells_without_a_result": 0, "barrier_standard_error_eV": 0.15, "barrier_standard_error_is": "from the difference between a cell's two interfaces", "chemical_potentials_against_the_elements_eV": {"Cd": -0.57, "Te": -0.57, "Mg": 0.0}, "cells": [{"contact_face": "(10-10)", "contact_strains_percent": [3.1, -4.5], "area_angstrom2": 64.6, "formula": "Cd19Mg39Te26", "electron_barrier_eV": -0.24, "hole_barrier_eV": 1.49, "interface_energy_J_per_m2": -0.73, "rough_electron_barriers_at_the_semiconductors_upper_and_lower_faces_from_the_field_in_its_middle_eV": [-0.4, -0.09], "k_mesh": [4, 4, 1], "largest_force_eV_per_angstrom": 0.106, "relaxation_settled": true, "thickest_mixed_layer_angstrom": 5.0, "contact_atoms": 39, "contact_atoms_over_3.6_angstrom_from_the_semiconductors": 11, "structure_from_the_learned_potential": {"lattice_angstrom": [[4.639, 4.639, 0.0], [-9.278, 4.639, 0.0], [-2.312, 4.058, 38.213]], "species": ["Mg", "Mg", "Mg", "Mg", "Te", "Mg", "Mg", "Mg", "Te", "Mg", "Cd", "Cd", "Te", "Te", "Mg", "Mg", "Mg", "Te", "Te", "Te", "Cd", "Cd", "Cd", "Te", "Te", "Te", "Cd", "Cd", "Cd", "Te", "Te", "Te", "Cd", "Cd", "Cd", "Te", "Te", "Te", "Cd", "Cd", "Cd", "Te", "Te", "Te", "Cd", "Cd", "Cd", "Te", "Te", "Te", "Mg", "Mg", "Mg", "Te", "Te", "Mg", "Cd", "Te", "Mg", "Mg", "Te", "Mg", "Mg", "Cd", "Mg", "Mg", "Mg", "Mg", "Mg", "Mg", "Mg", "Mg", "Mg", "Mg", "Mg", "Mg", "Mg", "Mg", "Mg", "Mg", "Mg", "Mg", "Mg", "Mg"], "cartesian_positions_angstrom": [[0.292, 2.438, -15.934], [-3.01, 5.698, -15.793], [2.629, 4.739, -15.803], [-5.385, 3.354, -15.642], [-4.954, 7.508, -14.142], [-7.078, 5.485, -13.962], [0.015, 5.254, -14.017], [-2.836, 3.201, -13.739], [0.004, 2.478, -13.031], [-2.281, 7.124, -12.972], [2.046, 5.667, -11.844], [2.689, 2.954, -11.343], [-2.498, 4.869, -11.357], [-6.879, 4.649, -11.151], [-0.03, 4.654, -9.975], [4.512, 4.612, -9.817], [-4.587, 4.656, -9.538], [-0.013, 2.354, -8.337], [0.053, 6.862, -8.216], [-4.626, 7.023, -8.098], [-2.269, 2.317, -6.543], [-2.243, 6.958, -6.52], [2.263, 2.321, -6.546], [-2.32, 4.639, -4.92], [-6.959, 4.639, -4.92], [2.32, 4.639, -4.92], [0.0, 0.0, -3.28], [0.0, 4.639, -3.28], [-4.639, 4.639, -3.28], [0.0, 2.32, -1.64], [0.0, 6.959, -1.64], [-4.639, 6.959, -1.64], [-2.32, 6.959, 0.0], [2.32, 2.32, 0.0], [-2.32, 2.32, 0.0], [-6.959, 4.639, 1.64], [2.32, 4.639, 1.64], [-2.32, 4.639, 1.64], [0.0, 4.639, 3.28], [-4.639, 4.639, 3.28], [0.0, 0.0, 3.28], [0.0, 6.959, 4.92], [-4.639, 6.959, 4.92], [0.0, 2.32, 4.92], [2.321, 2.22, 6.515], [-2.314, 2.298, 6.511], [-2.319, 7.012, 6.52], [-2.421, 4.665, 8.105], [2.435, 4.55, 8.17], [-6.958, 4.68, 8.451], [-0.009, 4.659, 9.456], [-4.526, 4.712, 10.001], [-4.706, 9.021, 10.066], [-0.313, 2.438, 11.151], [0.203, 6.799, 11.221], [2.437, 2.181, 10.594], [-2.358, 5.442, 11.776], [-7.143, 4.629, 12.8], [-4.583, 7.113, 12.598], [-2.426, 2.422, 13.216], [2.73, 4.205, 14.04], [0.683, 2.174, 13.936], [-5.523, 2.614, 13.994], [-3.209, 5.102, 14.402], [-1.352, 3.504, 15.939], [-7.14, 4.639, 15.87], [0.952, 5.763, 15.995], [-4.855, 6.953, 15.892], [1.493, 2.849, 16.9], [-1.966, 6.368, 16.815], [-0.725, 0.648, 16.763], [-4.298, 3.989, 16.82], [-0.219, 4.63, 18.673], [-3.71, 8.133, 18.617], [-2.496, 2.306, 18.693], [-5.992, 5.803, 18.616], [2.675, 4.053, 19.591], [-5.396, 2.881, 19.53], [0.356, 1.76, 19.666], [-3.116, 5.199, 19.613], [0.938, 5.757, 21.412], [-7.14, 4.64, 21.228], [-1.278, 3.546, 21.523], [-4.896, 6.959, 21.368]]}, "structure_relaxed_in_r2scan": {"lattice_angstrom": [[4.639, 4.639, 0.0], [-9.278, 4.639, 0.0], [-2.258, 4.021, 38.161]], "species": ["Mg", "Mg", "Mg", "Mg", "Te", "Mg", "Mg", "Mg", "Te", "Mg", "Cd", "Cd", "Te", "Te", "Mg", "Mg", "Mg", "Te", "Te", "Te", "Cd", "Cd", "Cd", "Te", "Te", "Te", "Cd", "Cd", "Cd", "Te", "Te", "Te", "Cd", "Cd", "Cd", "Te", "Te", "Te", "Cd", "Cd", "Cd", "Te", "Te", "Te", "Cd", "Cd", "Cd", "Te", "Te", "Te", "Mg", "Mg", "Mg", "Te", "Te", "Mg", "Cd", "Te", "Mg", "Mg", "Te", "Mg", "Mg", "Cd", "Mg", "Mg", "Mg", "Mg", "Mg", "Mg", "Mg", "Mg", "Mg", "Mg", "Mg", "Mg", "Mg", "Mg", "Mg", "Mg", "Mg", "Mg", "Mg", "Mg"], "cartesian_positions_angstrom": [[0.256, 2.479, -15.882], [-3.021, 5.725, -15.827], [2.567, 4.744, -15.809], [-5.409, 3.375, -15.66], [-4.904, 7.497, -14.166], [-7.122, 5.44, -13.952], [0.054, 5.233, -13.986], [-2.803, 3.204, -13.778], [-0.019, 2.457, -12.919], [-2.232, 7.094, -12.983], [2.069, 5.669, -11.837], [2.811, 2.935, -11.376], [-2.545, 4.834, -11.347], [-6.868, 4.604, -11.126], [-0.045, 4.69, -10.068], [4.542, 4.619, -9.839], [-4.6, 4.648, -9.525], [-0.012, 2.379, -8.35], [0.042, 6.85, -8.194], [-4.629, 7.028, -8.082], [-2.263, 2.32, -6.581], [-2.253, 6.958, -6.541], [2.248, 2.322, -6.58], [-2.32, 4.639, -4.92], [-6.959, 4.639, -4.92], [2.32, 4.639, -4.92], [0.0, 0.0, -3.28], [0.0, 4.639, -3.28], [-4.639, 4.639, -3.28], [0.0, 2.32, -1.64], [0.0, 6.959, -1.64], [-4.639, 6.959, -1.64], [-2.32, 6.959, 0.0], [2.32, 2.32, 0.0], [-2.32, 2.32, 0.0], [-6.959, 4.639, 1.64], [2.32, 4.639, 1.64], [-2.32, 4.639, 1.64], [0.0, 4.639, 3.28], [-4.639, 4.639, 3.28], [0.0, 0.0, 3.28], [0.0, 6.959, 4.92], [-4.639, 6.959, 4.92], [0.0, 2.32, 4.92], [2.314, 2.227, 6.564], [-2.317, 2.276, 6.528], [-2.319, 7.032, 6.555], [-2.418, 4.645, 8.051], [2.429, 4.567, 8.17], [-6.959, 4.666, 8.439], [-0.031, 4.661, 9.456], [-4.508, 4.673, 10.006], [-4.695, 9.019, 10.145], [-0.342, 2.445, 11.132], [0.166, 6.759, 11.255], [2.448, 2.23, 10.713], [-2.414, 5.428, 11.743], [-7.112, 4.668, 12.732], [-4.575, 7.14, 12.68], [-2.431, 2.469, 13.248], [2.67, 4.246, 14.122], [0.623, 2.122, 13.969], [-5.554, 2.652, 14.024], [-3.219, 5.158, 14.431], [-1.368, 3.534, 15.957], [-7.118, 4.64, 15.896], [0.947, 5.801, 16.06], [-4.84, 6.962, 15.909], [1.496, 2.86, 16.883], [-1.955, 6.372, 16.846], [-0.718, 0.682, 16.757], [-4.287, 4.005, 16.829], [-0.199, 4.615, 18.682], [-3.699, 8.14, 18.636], [-2.478, 2.314, 18.699], [-5.991, 5.804, 18.654], [2.682, 4.073, 19.552], [-5.375, 2.879, 19.528], [0.379, 1.762, 19.644], [-3.089, 5.19, 19.594], [0.937, 5.737, 21.397], [-7.13, 4.616, 21.215], [-1.264, 3.538, 21.503], [-4.88, 6.946, 21.316]]}}], "notes_on_the_results": {"notes": ["in cell 1 the two interfaces together are rich in the semiconductor's anions, as the search could choose among a face's endings and add atoms; a real contact with fewer to draw on could have another barrier", "at electron barriers under 0.12 eV the Fermi level is inside r²SCAN's own conduction band, whose electrons may hold the barrier up", "in its cell the two crystals have mixed, so the interface isn't abrupt: the barrier there is that of the mixed layer found, and not of the contact's own crystal and face, and the interface energy includes the heat of that reaction, as far as this thin cell and short search let it go", "the search could add or remove atoms at the chemical potentials given, as if from a reservoir, and the interface energy includes what that gained; had the two crystals been their only source, with pure elements left over, the same cells would give −0.23 J/m², or less if those elements reacted in turn", "the calculated gap is 0.2 to 0.4 eV narrower than the measured one"]}, "run_times": ["structure search with the learned potential PET-MAD, 2 runs (84 to 141 atoms): 589 to 716 s each on 16 vCPUs (AMD EPYC).", "r²SCAN relaxation in our DFT code (84 atoms): 57 s on 16 vCPUs (AMD EPYC).", "r²SCAN single point in our DFT code (84 atoms): 293 s on 16 vCPUs (AMD EPYC)."]}